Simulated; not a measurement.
{"formula": "MnPS3", "space_group": "C2/m", "property": "the gap and the moments in a hybrid functional", "method": {"name": "a hybrid functional, starting from the crystal as relaxed in r²SCAN+rVV10", "program": "dft", "settings": {"hybrid": "PBE0"}, "run_in": "PBE0", "as_run": ["The DFT code calculated the crystal as relaxed in r²SCAN+rVV10, with no atom moved and in its magnetic order, in PBE0, which has 25% exact exchange at every range, with the rest of exchange and correlation from PBE."], "in_general": "Bands and any moments are made self-consistent in the hybrid from the ground state's magnetic order, with atoms held and without spin–orbit coupling. The less a crystal screens, the more exact exchange it needs. In our tests against 125 nonmagnetic solids' measured gaps, HSE06 was mostly nearer where PBE0 gave under 5 eV, which averaged 0.5 too wide. PBE0 was nearer above. Beyond 6.5 eV both fell short. The DFT code gives the levels and the moments, and our own scripts find the band edges among them."}, "notes": ["The DFT code calculated the crystal as relaxed in r²SCAN+rVV10, with no atom moved and in its magnetic order, in PBE0, which has 25% exact exchange at every range, with the rest of exchange and correlation from PBE."], "values": {"band_gap_by_PBE0_in_eV": 3.66}, "structure": {"cell": {"a": 6.03, "b": 10.45, "c": 6.781, "beta": 107.02}, "sites": [["Mn", "4g", 0, 0.1673, 0], ["P", "4i", 0.4438, 0, 0.8305], ["S", "4i", 0.2558, 0, 0.248], ["S", "8j", 0.2449, 0.3373, 0.2497]], "relaxed_in": "r²SCAN+rVV10", "starting_structure": "a calculated one from the Materials Project"}, "notes_on_the_results": {"notes": ["Band gap (PBE0): 3.66 eV, indirect, from a point near k = (0.4, 1, −0.31) to a point near k = (0.65, 0, −0.39). The least direct gap is 3.73 eV, at a point near k = (0.33, 1, −0.33). r²SCAN+rVV10's own gap is 1.88 eV, and its least direct gap is 1.95 eV. Here k is in the reciprocal axes of the conventional cell.", "Moments in PBE0: Mn 4.43 (4.33 before) μB, with a net moment of 0.00 μB per formula unit."]}, "run_times": {"this_calculation": ["PBE0 single point with band energies (10 atoms, 36 k-points, bands at 6 k-points, spin-polarised): 49 s on 16 vCPUs (AMD EPYC)."]}}